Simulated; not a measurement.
{"formula": "V2MnIr", "space_group": "F-43m", "property": "magnetocrystalline anisotropy and orbital moments", "method": {"name": "r²SCAN with spin–orbit coupling, by second variation with a local stand-in for r²SCAN's exchange–correlation kernel in the spins' response", "program": "dft", "known_error": "We haven't tested its orbital moments against measurements."}, "notes": ["Orbital moments are means over a site's atoms, within atomic spheres, in second variation, and positive where parallel to the atom's spin.", "The finest k-mesh has 729 points, with 43 empty bands and a smearing of 0.1 eV.", "The remaining notes are on the crystal's structure and ground state.", "r²SCAN can give a metal moments that are too large, or that the real one lacks, and can choose the wrong order.", "r²SCAN's large moments on V made several metals' volumes over 5% too large in our tests."], "structure": {"cell": {"a": 6.022}, "sites": [["V", "4a", 0, 0, 0], ["V", "4c", 0.25, 0.25, 0.25], ["Mn", "4b", 0.5, 0.5, 0.5], ["Ir", "4d", 0.75, 0.75, 0.75]], "relaxed_in": "r²SCAN", "starting_structure": "a calculated one from the Open Quantum Materials Database"}, "values": {"anisotropy_constant_MJ_per_m3": null, "spin_magnetisation_T": 0.42, "orbital_moments_μB": {"spins along a": {"V1": -0.018, "V2": 0.009, "Mn": 0.034, "Ir": 0.002}}}, "ground_state": {"method": "r²SCAN", "program": "dft", "energy_above_hull_meV_per_atom": 0, "magnetic_order": "ferrimagnetic"}, "notes_on_the_results": {"notes": ["In the calculated order, spins are opposed in all of the Mn–V2 pairs at 2.61 Å. An element's sites are numbered as they come in the structure. The real crystal's pattern can be another.", "Spin–orbit coupling is added to the collinear state by second variation. In r²SCAN the spin moments within atomic spheres are V1 0.47, V2 −1.85, Mn 3.49, Ir 0.14 μB.", "The crystal and its order are cubic, so to second order in the coupling no direction is favoured. The fourth-order constant that is left isn't calculated. In a metal it is usually some hundredths of a MJ/m³, but can be much more where an atom has a large orbital moment."]}, "run_times": {"this_property": ["r²SCAN single point with force-theorem magnetic anisotropy (4 atoms, 9×9×9 k-mesh, spin-polarised): 59 s on 4 vCPUs (Intel Xeon)."]}}